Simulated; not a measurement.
{"formula": "NH4CaCl3", "space_group": "Pmc2_1", "property": "electric field gradients and quadrupole couplings", "method": {"name": "r²SCAN", "program": "dft", "known_error": "In our tests on 74 crystals, 83 quadrupole couplings of various elements lay typically 10% from the measured ones, and within 25% four times in five, though small ones can be far off."}, "notes": ["The gradients are for atoms at rest. Vzz is the tensor's principal value of largest size. A coupling is the size of eQVzz/h, for the isotope's tabulated quadrupole moment Q (Stone, IAEA, INDC(NDS)-0833, 2021). A site's number counts its element's sites in the structure's order.", "Our tests had no ²H, and no ¹⁴N in a molecule. Where water or a CH₃, NH₃ or NH₄ group turns, a measured coupling is an average, and can be far smaller.", "The remaining notes are on the crystal's structure and ground state.", "The gap in r²SCAN is typically 20 to 30% too narrow, by our tests."], "caution": "Some of these results are doubtful; see the notes after them.", "values": {"sites": {"Ca": {"Vzz_1e21_V_per_m2": 0.61, "asymmetry": 0.13, "isotope": "43Ca", "quadrupole_coupling_size_MHz": 0.604, "highest_NQR_line_MHz": 0.129}, "N": {"Vzz_1e21_V_per_m2": -0.22, "asymmetry": 0.98, "isotope": "14N", "quadrupole_coupling_size_MHz": 0.108, "highest_NQR_line_MHz": 0.108}, "H1": {"Vzz_1e21_V_per_m2": 3.04, "asymmetry": 0.01, "isotope": "2H", "quadrupole_coupling_size_MHz": 0.21, "highest_NQR_line_MHz": 0.158}, "H2": {"Vzz_1e21_V_per_m2": 3.04, "asymmetry": 0.0, "isotope": "2H", "quadrupole_coupling_size_MHz": 0.21, "highest_NQR_line_MHz": 0.157}, "H3": {"Vzz_1e21_V_per_m2": 2.92, "asymmetry": 0.01, "isotope": "2H", "quadrupole_coupling_size_MHz": 0.202, "highest_NQR_line_MHz": 0.152}, "Cl1": {"Vzz_1e21_V_per_m2": 2.44, "asymmetry": 0.93, "Vzz_axis": "at 89° to the line to its nearest atom, an H", "isotope": "35Cl", "quadrupole_coupling_size_MHz": 4.82, "highest_NQR_line_MHz": 2.73}, "Cl2": {"Vzz_1e21_V_per_m2": 3.99, "asymmetry": 0.24, "Vzz_axis": "towards a neighbouring Ca", "isotope": "35Cl", "quadrupole_coupling_size_MHz": 7.88, "highest_NQR_line_MHz": 3.98}, "Cl3": {"Vzz_1e21_V_per_m2": 2.71, "asymmetry": 0.04, "Vzz_axis": "along a (towards a neighbouring Ca)", "isotope": "35Cl", "quadrupole_coupling_size_MHz": 5.35, "highest_NQR_line_MHz": 2.68}}}, "structure": {"cell": {"a": 5.451, "b": 7.391, "c": 7.371}, "sites": [["Ca", "2a", 0, 0.2504, 0], ["N", "2b", 0.5, 0.2745, 0.4932], ["H", "2b", 0.5, 0.2578, 0.3549], ["H", "2b", 0.5, 0.4111, 0.5185], ["H", "4c", 0.3444, 0.217, 0.5473], ["Cl", "2a", 0, 0.0764, 0.6729], ["Cl", "2a", 0, 0.4381, 0.3125], ["Cl", "2b", 0.5, 0.258, 0.021]], "relaxed_in": "r²SCAN", "starting_structure": "a calculated one from the Alexandria database"}, "ground_state": {"method": "r²SCAN", "program": "dft", "energy_above_hull_meV_per_atom": 0, "magnetic_order": "none"}, "notes_on_the_results": {"notes": ["By Löwdin's projections, Cl1's p orbital along the axis of Vzz holds 1.83 electrons, and the two across it 1.89 each on average; Cl2's p orbital along the axis of Vzz holds 1.82 electrons, and the two across it 1.91 each on average; Cl3's p orbital along the axis of Vzz holds 1.83 electrons, and the two across it 1.90 each on average. These counts move charge from anions to cations, so they compare only between sites with like neighbours, and to about 0.03 electron. In our tests an imbalance of under 0.2 electron followed the gradient poorly.", "Where the asymmetry is near 1, Vzz's sign and axis say little."]}, "run_times": {"this_property": ["r²SCAN single point with electric field gradients (18 atoms, 128 k-points): 28 s on 4 vCPUs (Intel Xeon).", "r²SCAN single point (18 atoms, 128 k-points): 35 s on 4 vCPUs (Intel Xeon).", "Together these used 4.2 vCPU-minutes."]}}